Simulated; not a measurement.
{"formula": "Ta2MnB2", "space_group": "P4/mbm", "property": "a calculation that gave no result", "of": {"calculation": "magnetocrystalline anisotropy", "settings": {"functional": "r2SCAN", "self-consistent": false}}, "method": {"name": "magnetocrystalline anisotropy, for the crystal as relaxed in r²SCAN", "program": "dft"}, "notes": ["The remaining notes are on the crystal's structure and ground state.", "r²SCAN can give a metal moments that are too large, or that the real one lacks, and can choose the wrong order."], "structure": {"cell": {"a": 5.821, "c": 3.304}, "sites": [["Ta", "4g", 0.18, 0.68, 0], ["Mn", "2b", 0, 0, 0.5], ["B", "4h", 0.3873, 0.8873, 0.5]], "relaxed_in": "r²SCAN", "starting_structure": "a calculated one, made by putting other elements into a structure from the Materials Project or the Crystallography Open Database and relaxing it with the learned potential PET-OMat"}, "ground_state": {"method": "r²SCAN", "program": "dft", "energy_above_hull_meV_per_atom": 10, "magnetic_order": "antiferromagnetic"}, "notes_on_the_results": {"notes": ["The anisotropy is not settled, since the spins' response to spin–orbit coupling comes out unstable. An unstable response may be the method's fault, or the calculated collinear order may be no minimum."]}, "run_times": {"this_calculation": ["r²SCAN single point with force-theorem magnetic anisotropy, stopped by an error, 3 runs (20 atoms, 275 k-points, spin-polarised): 63 s to 2.0 min each on 16 vCPUs (AMD EPYC), summing to 4.5 min."]}}